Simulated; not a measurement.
{"series": "H beside Al on the Zn site of amorphous InGaZn₄O₇ in a stack of amorphous Al₂O₃ on amorphous InGaZn₄O₇, by its depth at interface 1, amorphous InGaZn₄O₇ under amorphous Al₂O₃", "what_changes": "its depth, and with it the local bonds and strain, which differ from site to site", "about": "These values are gathered from the members' own records, and the series may have further members that aren't given here. A pair of members is compared in the methods that have both. The methods disagree on it if two put it in opposite orders, each by more than any stated margin, and it's otherwise too close to tell if one is within that margin. Signs are counted likewise. A percentage is null where the mean size is within the margin. Agreement between methods doesn't show that they're right.", "quantities": [{"quantity": "the binding energy against the free atoms or radicals, in eV, with the Fermi level at mid-gap in amorphous InGaZn₄O₇", "methods_and_checks": ["Plane-wave PAW DFT, with waves that fade out about a cutoff of 510 eV and end at 561, the one k-point (¼, ¼, ¼) and 0.01 eV of Gaussian smearing. The meta-GGA r²SCAN and the screened hybrid HSE06 each relaxed all the atoms, at a fixed lattice. The learned potential PET-MAD proposed the forms. Each defect is in its lowest held charge, and a group such as OH is whole unless a note says otherwise. A layer's band edges are calculated apart, in the same functional on a k-mesh, and lined up by the potential at its inner atoms. They are the bulk material's, and lack a thin layer's confinement, though a monolayer's are those of the lone sheet. A crystal's have r²SCAN's shift from spin–orbit coupling, which nothing else has, and a glass's lie in the tails of its bands. Against 10 measured activation energies of H₂'s reaction with dangling bonds and of the H's loss, with zero-point terms, HSE06 was 0.35 eV off on average (16% of their size). That missed our marks, but beat predicting no change between like cases. The others' mean misses were: HISS 0.36 eV (17%), r²SCAN 0.39 eV (18%). At the Si and Ge of a channel, its barriers counted from H₂ in the gas were on average 0.33 eV too low (21%), and its energies to free an H atom 0.48 eV too high (18%). Some of the measured barriers count from H₂ dissolved in the oxide, which could move that first error by 0.1 eV (6%) either way. Those are all in Si, SiGe, SiC or SiO₂, and no other material's, passivant's or step's energy was checked. r²SCAN's anharmonic X–H stretches were on average 2.6% from 12 measured ones, some of them on free surfaces. That failed our check, as it did no better between like cases than predicting no change. Against 10 measured levels of dangling bonds at Si and SiC under SiO₂, HSE06 was 0.58 eV off on average (28% of the gap). That failed our check, as it did no better between like cases than predicting no change. On Si its +1/0 levels were on average 0.31 eV too low (28%), and its 0/−1 levels 0.13 eV too high (12%). On SiC those of a C adatom over a second-layer C, which may not be the measured centre, were 2.01 eV too high (62%). Against 46 measured levels of main-group defects in bulk crystals, placed in the middle of such stacks' channels, HSE06 gave a value for 43, and was 0.13 eV off on average (7% of the gap). That missed our marks, but beat predicting no change between like cases. Against 24 measured levels of transition metals placed likewise, HSE06 was 0.18 eV off on average (13% of the gap). That passed our check. Against 9 measured levels in insulators, which are less surely assigned, HSE06 gave a value for 7, and was 0.54 eV off on average (8% of the insulator's calculated gap), mostly too low. That missed our marks, but beat predicting no change between like cases. Against 36 measured valence offsets at insulators, HSE06 was 0.73 eV off on average (36% of their size), mostly too low. That missed our marks, but beat predicting no change between like cases. HSE06's isotropic hyperfine couplings were a median of 22% from 9 measured ones. That missed our marks, but beat predicting no change between like cases."], "members": [{"member": "at a depth of 0.1 Å (Zn34, which was bonded to five O)", "note": "At mid-gap HSE06 has the charge +1 when bare, and +2 with the passivant. In HSE06's charge +1 the passivant is beyond a covalent bond's length from every atom of the stack. In HSE06's charge +2 and +1 the passivant isn't bonded to Al274, as it is in the rest. A level between the two sorts moves the passivant, which may have a barrier.", "HSE06": 3.81, "HISS": 3.92, "r²SCAN": 3.52}, {"member": "at a depth of 2.3 Å (Zn45, which was bonded to five O)", "note": "At mid-gap HSE06 has the charge +1 when bare, and +2 with the passivant.", "HSE06": 3.75, "HISS": 3.76, "r²SCAN": 3.51}, {"member": "at a depth of 6.7 Å (Zn40, which was bonded to four O)", "note": "At mid-gap HSE06 has the charge +1 when bare, and +2 with the passivant.", "HSE06": 3.86, "HISS": 3.93, "r²SCAN": 3.55}], "agreement": {"margin": 0.05, "all methods": {"on_each_member's_sign": {"agree": 3, "disagree": 0}, "on_each_pair's_order": {"agree": 0, "disagree": 0, "too_close_to_tell": 3}}, "HISS against HSE06": {"on_each_member's_sign": {"agree": 3, "disagree": 0}, "on_each_pair's_order": {"agree": 2, "disagree": 0, "too_close_to_tell": 1}, "mean_difference": 0.0633, "mean_absolute_difference_as_percent_of_the_mean_size": 1.7, "mean_absolute_difference_in_changes_between_members_as_percent_of_their_mean_size": 90.9}, "r²SCAN against HSE06": {"on_each_member's_sign": {"agree": 3, "disagree": 0}, "on_each_pair's_order": {"agree": 0, "disagree": 0, "too_close_to_tell": 3}, "mean_difference": -0.28, "mean_absolute_difference_as_percent_of_the_mean_size": 7.4, "mean_absolute_difference_in_changes_between_members_as_percent_of_their_mean_size": 63.6}}}, {"quantity": "the energy that passivation takes up, in eV, with atoms exchanged with their elements and the Fermi level at mid-gap in amorphous InGaZn₄O₇", "methods_and_checks": ["Plane-wave PAW DFT, with waves that fade out about a cutoff of 510 eV and end at 561, the one k-point (¼, ¼, ¼) and 0.01 eV of Gaussian smearing. The meta-GGA r²SCAN and the screened hybrid HSE06 each relaxed all the atoms, at a fixed lattice. The learned potential PET-MAD proposed the forms. Each defect is in its lowest held charge, and a group such as OH is whole unless a note says otherwise. A layer's band edges are calculated apart, in the same functional on a k-mesh, and lined up by the potential at its inner atoms. They are the bulk material's, and lack a thin layer's confinement, though a monolayer's are those of the lone sheet. A crystal's have r²SCAN's shift from spin–orbit coupling, which nothing else has, and a glass's lie in the tails of its bands. Against 10 measured activation energies of H₂'s reaction with dangling bonds and of the H's loss, with zero-point terms, HSE06 was 0.35 eV off on average (16% of their size). That missed our marks, but beat predicting no change between like cases. The others' mean misses were: HISS 0.36 eV (17%), r²SCAN 0.39 eV (18%). At the Si and Ge of a channel, its barriers counted from H₂ in the gas were on average 0.33 eV too low (21%), and its energies to free an H atom 0.48 eV too high (18%). Some of the measured barriers count from H₂ dissolved in the oxide, which could move that first error by 0.1 eV (6%) either way. Those are all in Si, SiGe, SiC or SiO₂, and no other material's, passivant's or step's energy was checked. r²SCAN's anharmonic X–H stretches were on average 2.6% from 12 measured ones, some of them on free surfaces. That failed our check, as it did no better between like cases than predicting no change. Against 10 measured levels of dangling bonds at Si and SiC under SiO₂, HSE06 was 0.58 eV off on average (28% of the gap). That failed our check, as it did no better between like cases than predicting no change. On Si its +1/0 levels were on average 0.31 eV too low (28%), and its 0/−1 levels 0.13 eV too high (12%). On SiC those of a C adatom over a second-layer C, which may not be the measured centre, were 2.01 eV too high (62%). Against 46 measured levels of main-group defects in bulk crystals, placed in the middle of such stacks' channels, HSE06 gave a value for 43, and was 0.13 eV off on average (7% of the gap). That missed our marks, but beat predicting no change between like cases. Against 24 measured levels of transition metals placed likewise, HSE06 was 0.18 eV off on average (13% of the gap). That passed our check. Against 9 measured levels in insulators, which are less surely assigned, HSE06 gave a value for 7, and was 0.54 eV off on average (8% of the insulator's calculated gap), mostly too low. That missed our marks, but beat predicting no change between like cases. Against 36 measured valence offsets at insulators, HSE06 was 0.73 eV off on average (36% of their size), mostly too low. That missed our marks, but beat predicting no change between like cases. HSE06's isotropic hyperfine couplings were a median of 22% from 9 measured ones. That missed our marks, but beat predicting no change between like cases."], "members": [{"member": "at a depth of 0.1 Å (Zn34, which was bonded to five O)", "note": "At mid-gap HSE06 has the charge +1 when bare, and +2 with the passivant. In HSE06's charge +1 the passivant is beyond a covalent bond's length from every atom of the stack. In HSE06's charge +2 and +1 the passivant isn't bonded to Al274, as it is in the rest. A level between the two sorts moves the passivant, which may have a barrier.", "HSE06": -1.54, "HISS": -1.66, "r²SCAN": -1.19}, {"member": "at a depth of 2.3 Å (Zn45, which was bonded to five O)", "note": "At mid-gap HSE06 has the charge +1 when bare, and +2 with the passivant.", "HSE06": -1.49, "HISS": -1.5, "r²SCAN": -1.17}, {"member": "at a depth of 6.7 Å (Zn40, which was bonded to four O)", "note": "At mid-gap HSE06 has the charge +1 when bare, and +2 with the passivant.", "HSE06": -1.59, "HISS": -1.66, "r²SCAN": -1.22}], "agreement": {"margin": 0.05, "all methods": {"on_each_member's_sign": {"agree": 3, "disagree": 0}, "on_each_pair's_order": {"agree": 0, "disagree": 0, "too_close_to_tell": 3}}, "HISS against HSE06": {"on_each_member's_sign": {"agree": 3, "disagree": 0}, "on_each_pair's_order": {"agree": 1, "disagree": 0, "too_close_to_tell": 2}, "mean_difference": -0.0667, "mean_absolute_difference_as_percent_of_the_mean_size": 4.3, "mean_absolute_difference_in_changes_between_members_as_percent_of_their_mean_size": 110.0}, "r²SCAN against HSE06": {"on_each_member's_sign": {"agree": 3, "disagree": 0}, "on_each_pair's_order": {"agree": 0, "disagree": 0, "too_close_to_tell": 3}, "mean_difference": 0.347, "mean_absolute_difference_as_percent_of_the_mean_size": 22.5, "mean_absolute_difference_in_changes_between_members_as_percent_of_their_mean_size": 50.0}}}]}